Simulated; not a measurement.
{"formula": "CaAlO(BO3)", "space_group": "Ccc2", "property": "band gap", "method": {"name": "HSE06, without phonons or spin–orbit coupling, but for the values that name the coupling", "program": "dft"}, "values": {"band_gap_eV": 6.59, "gap_type": "direct", "valence_top_at": "Γ", "conduction_bottom_at": "Γ", "least_direct_gap_eV": 6.59, "band_gap_with_spin_orbit_eV": 6.59}, "structure": {"cell": {"a": 8.264, "b": 15.223, "c": 5.75}, "sites": [["Ca", "8d", 0.1425, 0.0931, 0], ["Al", "8d", 0.0136, 0.2942, 0.2713], ["B", "8d", 0.2368, 0.3901, 0.5343], ["O", "8d", 0.0317, 0.2334, 0.018], ["O", "8d", 0.1308, 0.058, 0.5635], ["O", "8d", 0.1508, 0.3674, 0.7316], ["O", "8d", 0.1882, 0.3613, 0.3169]], "relaxed_in": "r²SCAN", "starting_structure": "a measured one from the Crystallography Open Database"}, "ground_state": {"method": "r²SCAN", "program": "dft", "energy_above_hull_meV_per_atom": 10, "band_gap_eV": 5.46, "magnetic_order": "none"}, "notes_on_the_results": {"notes": ["Spin–orbit coupling doesn't change the gap in r²SCAN on this structure, and so is taken not to change HSE06's."], "on_the_method": {"known_error": "In our tests on 19 crystals other than halides to which it gave over 6 eV, HSE06 missed the measured gap, mostly an edge of absorption, by 0.65 eV on average, and was usually too narrow."}}, "run_times": {"this_property": ["HSE06 single point (28 atoms, 24 k-points): 44 s on 16 vCPUs (AMD EPYC).", "r²SCAN+SOC single point with band energies (28 atoms, 24 k-points, with a search for the band edges): 5.9 min on 16 vCPUs (AMD EPYC).", "Together these used 1.8 vCPU-hours.", "Of these, the runs added for a study of the band edges with spin–orbit coupling used 94 vCPU-minutes."]}}